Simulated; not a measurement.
{"formula": "CaAl12Si4O27", "space_group": "P-3", "property": "elastic stiffness", "method": {"name": "r²SCAN, from the stresses under strains of about 1% with the atoms relaxed, at 0 K", "program": "dft", "known_error": "In our tests of r²SCAN on semiconductors and insulators without moments, the bulk modulus was typically 6% from the measured one (167 crystals), and the shear modulus 4%, mostly too high (57)."}, "notes": ["The constants are the independent ones, in Voigt's notation, with x along a and y in the plane of a and b.", "The first three moduli are a polycrystal's, as Hill's means of Reuss's and Voigt's bounds, and they give the sound speeds and the Debye temperature. The hydrostatic bulk modulus is a single crystal's, in the limit of zero pressure. The minimum conductivity is Cahill's estimate of what vibrations alone would carry in the same solid fully disordered, at high temperature, and isn't the crystal's.", "An elastically stable crystal can still have unstable vibrations.", "The remaining notes are on the crystal's structure and ground state.", "The measured crystal that matches it was made under high pressure, and may be only metastable at normal pressure.", "The gap in r²SCAN is typically 20 to 30% too narrow, by our tests."], "structure": {"cell": {"a": 7.232, "c": 8.61}, "sites": [["Ca", "1a", 0, 0, 0], ["Al", "6g", 0.0501, 0.2568, 0.3535], ["Al", "6g", 0.0859, 0.4532, 0.8652], ["Si", "2d", "1/3", "2/3", 0.1413], ["Si", "2d", "1/3", "2/3", 0.5535], ["O", "1b", 0, 0, 0.5], ["O", "2d", "1/3", "2/3", 0.7507], ["O", "6g", 0.045, 0.2252, 0.7587], ["O", "6g", 0.1039, 0.4918, 0.2383], ["O", "6g", 0.1551, 0.6984, 0.0008], ["O", "6g", 0.1648, 0.744, 0.5079]], "relaxed_in": "r²SCAN", "starting_structure": "a measured one from the Crystallography Open Database"}, "values": {"bulk_modulus_GPa": 225, "shear_modulus_GPa": 141, "young_modulus_GPa": 351, "poisson_ratio": 0.24, "elastically_stable": true, "elastic_constants_GPa": {"C11": 421, "C12": 140, "C13": 121, "C33": 418, "C44": 137, "C14": -3.8, "C15": 0.3}, "density_g_per_cm3": 3.87, "hydrostatic_bulk_modulus_GPa": 225, "bulk_modulus_bounds_GPa": [225, 225], "shear_modulus_bounds_GPa": [141, 142], "universal_anisotropy_index": 0.01, "bulk_over_shear_modulus": 1.59, "young_moduli_along_x_y_z_GPa": [357, 357, 366], "linear_compressibilities_along_x_y_z_per_TPa": [1.45, 1.45, 1.56], "longitudinal_sound_speed_km_per_s": 10.3, "transverse_sound_speed_km_per_s": 6.05, "mean_sound_speed_km_per_s": 6.7, "debye_temperature_K": 965, "minimum_lattice_thermal_conductivity_W_per_m_K": 2.9}, "ground_state": {"method": "r²SCAN", "program": "dft", "energy_above_hull_meV_per_atom": 27, "magnetic_order": "none"}, "run_times": {"this_property": ["r²SCAN relaxation in a fixed cell for the elastic constants, 5 runs (44 atoms, 4×4×4 k-mesh): from 16 s (1 step) to 56 s (4 steps) on 16 vCPUs (AMD EPYC), summing to 3.1 min."]}}